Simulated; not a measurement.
{"formula": "Y5Pt2Au", "space_group": "I4/mcm", "property": "electric field gradients and quadrupole couplings", "method": {"name": "r²SCAN", "program": "dft", "known_error": "These runs use the DFT code's usual PAW data, as the ground state did."}, "notes": ["The gradients are for atoms at rest. Vzz is the tensor's principal value of largest size. A coupling is the size of eQVzz/h, for the isotope's tabulated quadrupole moment Q (Stone, IAEA, INDC(NDS)-0833, 2021). A site's number counts its element's sites in the structure's order.", "Spin–orbit coupling is left out, which can move the gradients at and beside Pt and Au. In our tests it moved some heavy elements' by next to nothing, and Bi's in Bi₂Se₃ by over half.", "We haven't compared a gradient at Pt with measurement, so the known error doesn't cover it.", "The gradients are those of the magnetic state, whose order, uneven filling of the orbitals or slight distortion can give a site a gradient or an asymmetry that the structure's symmetry forbids. Where it makes a site's atoms differ, the largest is given. An NQR line leaves out the hyperfine field of that order, which would split it."], "caution": "Some of these results are doubtful; see the notes after them.", "structure": {"cell": {"a": 7.766, "c": 13.163}, "sites": [["Y", "4c", 0, 0, 0], ["Y", "16l", 0.1616, 0.6616, 0.1412], ["Pt", "8h", 0.3638, 0.8638, 0], ["Au", "4a", 0, 0, 0.25]], "relaxed_in": "r²SCAN", "starting_structure": "a calculated one from the Alexandria database"}, "values": {"sites": {"Y1": {"Vzz_1e21_V_per_m2": 5.46, "asymmetry": 0.0}, "Y2": {"Vzz_1e21_V_per_m2": 2.19, "asymmetry": 0.78}, "Pt": {"Vzz_1e21_V_per_m2": -11.9, "asymmetry": 0.62}, "Au": {"Vzz_1e21_V_per_m2": 6.77, "asymmetry": 0.0, "Vzz_axis": "along c (towards a neighbouring Y)", "isotope": "197Au", "quadrupole_coupling_size_MHz": 89.5, "highest_NQR_line_MHz": 44.8}}}, "ground_state": {"method": "r²SCAN", "program": "dft", "energy_above_hull_meV_per_atom": 25, "magnetic_order": "ferromagnetic", "kind_of_order_is_decided_in_this_method": false}, "notes_on_the_results": {"notes": ["By Löwdin's projections in the DFT code, Au's d orbitals hold 9.59 electrons, and dxy + dx²−y² − (dxz + dyz)/2 − dz² is 0.00, with z along the axis of Vzz. These counts move charge from anions to cations, so they compare only between sites with like neighbours, and to about 0.03 electron. A positive imbalance makes Vzz more positive, but uneven p orbitals, which aren't counted, often outweigh it.", "The gradient at Pt is what is left of large parts that cancel.", "The gradient at Au is less sure than the known error says. Those of linear gold(I) were 11 to 38% too small, and those of square-planar gold(III) up to 1.9 mm/s off, most of all where the measured one is near zero.", "At Y1, Y2 and Pt, a coarser mesh of k-points may change the gradient by up to a quarter, or by 0.04 × 10²¹ V/m² where it is small.", "The remaining notes are on the crystal's structure and ground state.", "The magnetic order is undecided, since a rougher run with opposed spins, which are slight within the atomic spheres, ended near or below parallel spins and wasn't followed up. DFT often gives a metal weak moments that the real one lacks, so this one's may not be real."]}, "run_times": {"this_property": ["r²SCAN single point with electric field gradients (16 atoms, 8×8×8 k-mesh, spin-polarised): 3.8 min on 16 vCPUs (Intel Xeon).", "r²SCAN single point with electric field gradients on a coarser k-mesh as a check (16 atoms, 245 k-points, spin-polarised): 5.8 min on 4 vCPUs (Intel Xeon).", "r²SCAN single point (16 atoms, 245 k-points, spin-polarised): 30 s on 16 vCPUs (AMD EPYC).", "Together these used 91 vCPU-minutes."]}}